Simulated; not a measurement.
{"formula": "ZrOS", "space_group": "P2_13", "property": "point defect", "of": {"defect": "interstitial H"}, "method": {"name": "DD-RSH-CAM supercell at one k-point, with the atoms held where r²SCAN left them after a search in PBEsol, and corrected for its size", "program": "VASP 6.6.1, with our DFT code for the band gap and the permittivities, and pydefect 0.10.1 for the correction", "known_error": "Hydrogen's levels were 0.13 eV from measured ones on average in eight semiconductors, though in wide gaps it came out deep where a shallow state is also seen."}, "notes": ["Charges from +1 to −1 were calculated, in a supercell of 48 atoms whose images lie 9.9 Å apart. There, at one mean-value k-point, away from Γ, VASP relaxed eleven defect structures with PBEsol, and then, with r²SCAN, the best at each charge that the defect held. A relaxation stops, often at its first step in the second functional, once it is predicted to gain under 4 meV more in the first or 8 meV in the second, and that gain is counted. One that runs out of steps may have up to 50 meV left. The size correction (after Kumagai and Oba) uses a static permittivity of 16.9.", "VASP then ran DD-RSH-CAM on four of the defect's structures and on the perfect cell, with the atoms held. Those are the states that were stable in r²SCAN or might become so, and the hybrid hasn't tested any other charge. The valence-band top is the perfect cell's highest level, moved by r²SCAN's step from its k-point to the true top, and the gap of 3.8 eV is DD-RSH-CAM's by our DFT code. DD-RSH-CAM's share of exact exchange falls from 100% at short range to 14% at long range, which is the inverse of the crystal's electronic permittivity, and is half way between at 0.3 Å. Where a band edge is made of d levels whose shell isn't full, DD-RSH-CAM's gap can be far too wide: by 1 to 3 eV in the monoxides from MnO to NiO (Liu et al., 2020, J. Phys.: Condens. Matter 32, 015502). In our tests it is 0.7 eV too wide in TiO₂, whose shell is empty, and in LiCoO₂, whose cobalt has no moment, it is 6.5 eV where HSE06 gives 4.2.", "Only its likeliest places were calculated, so a lower one may have been missed. Only the nearest neighbours are listed, so longer bonds may be left out.", "The remaining notes are on the crystal's structure and ground state.", "The gap in r²SCAN is typically 20 to 30% too narrow, by our tests."], "caution": "Some of these results are doubtful; see the notes after them.", "structure": {"cell": {"a": 5.723}, "sites": [["Zr", "4a", 0.3213, 0.3213, 0.3213], ["O", "4a", 0.905, 0.905, 0.905], ["S", "4a", 0.5821, 0.5821, 0.5821]], "relaxed_in": "r²SCAN", "starting_structure": "a measured one from the Crystallography Open Database"}, "values": {"host_band_gap_eV": 3.84, "stable_charges": [1, -1], "transition_levels": [{"charges": "+1/-1", "above_valence_band_eV": 3.1, "below_conduction_band_eV": 0.74}]}, "ground_state": {"method": "r²SCAN", "program": "our DFT code", "energy_above_hull_meV_per_atom": 0, "magnetic_order": "none"}, "notes_on_the_results": {"notes": ["As the Fermi level rises through the gap, the defect's charge goes from +1 to −1. (+1/−1) lies 3.10 eV above the valence-band top and 0.74 eV below the conduction-band bottom. It takes more than one electron at once (negative U), and there the charge 0 lies 0.43 eV higher.", "Counting from the valence-band top, the study from r²SCAN's energies, in HSE06's gap of 3.5 eV, has (+1/−1) at 2.76 eV. That puts (+1/−1) 0.78 eV below HSE06's conduction-band bottom.", "At a charge of +1, it has 1 O at 1.01 Å. At a charge of −1, it has 2 Zr at 1.85 to 1.94 Å, 1 O at 2.04 Å and 1 S at 2.11 Å.", "At a charge of 0, DD-RSH-CAM leaves a force of 0.7 eV/Å, net of any in the perfect cell, on an atom of a localised state that misses being stable by 0.43 eV, so that state might gain up to some tenths of an eV by relaxing.", "The remaining notes are on the crystal's structure and ground state.", "An estimate puts this formula's other structure higher. It rests on a stored DFT result in our DFT code's r²SCAN+rVV10, shifted by a fit to the scale of our DFT code's r²SCAN. Only the shift depends on a structure that a learned potential relaxed."]}, "run_times": {"this_property": ["Our DFT code, r²SCAN DFPT permittivity and Born charges with their ground state (12 atoms, 54 k-points, further k-points of its own for the field's response): 19 s on 4 vCPUs (AMD EPYC).", "Our DFT code, RPA@r²SCAN dielectric matrix at one q-point with its ground state (12 atoms, 4 k-points, 782 empty bands, 150 eV screening cutoff): 12 s on 16 vCPUs (AMD EPYC).", "Our DFT code, DD-RSH-CAM single point (12 atoms, 54 k-points): 26 s on 16 vCPUs (AMD EPYC).", "Our DFT code, DD-RSH-CAM's screened stand-in single point with band energies (12 atoms, 54 k-points, bands at 3 k-points): 52 s on 16 vCPUs (AMD EPYC).", "Our DFT code, r²SCAN single point (12 atoms, 54 k-points): 7 s on 4 vCPUs (AMD EPYC).", "Our DFT code, HSE06 single point with band energies (12 atoms, 54 k-points, bands at 3 k-points): 35 s on 16 vCPUs (AMD EPYC).", "Our DFT code, r²SCAN single point with band energies (12 atoms, 5×5×5 k-mesh, bands at 4 k-points): 8 s on 4 vCPUs (AMD EPYC).", "Our DFT code, r²SCAN DFPT Γ-point phonons, permittivity and Born charges with their ground state (12 atoms, 54 k-points, further k-points of its own for the field's response): 15 s on 16 vCPUs (AMD EPYC).", "pydefect, finite-size charge corrections, 16 runs: 2 to 3 s each on 4 vCPUs (Intel Xeon), summing to 36 s.", "Its runs, timed or not, include those on the perfect crystal, and the semilocal search for the defect's structures."]}}